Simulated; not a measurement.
{"formula": "YCuMgSe3", "space_group": "P2_1/m", "property": "spin–orbit splittings at the band edges", "method": {"name": "r²SCAN with spin–orbit coupling", "program": "dft", "known_error": "In our tests on 11 semiconductors with no atom heavier than tellurium, r²SCAN's split-off energies were typically 5% under the measured ones (in Carrier and Wei, arXiv:cond-mat/0403409), while its gaps are usually too narrow, and its spin splittings have had only one test against measurement (Sakano et al., arXiv:1205.3005)."}, "notes": ["The bands, and so the gap, were made self-consistent with spin–orbit coupling, with no atom moved.", "The crystal has an inversion, which with time reversal keeps every level twofold, so no band's spins are split.", "Coordinates of k are in the reciprocal axes of the conventional cell.", "The remaining notes are on the crystal's structure and ground state.", "r²SCAN puts Cu's and Ag's filled d levels too high, so such a compound's gap is typically 0.6 to 1.1 eV too narrow, and can close."], "values": {"r²SCAN_gap_without_the_coupling_eV": 0.98, "r²SCAN_gap_with_the_coupling_eV": 0.97, "valence_top_at": "Γ", "conduction_bottom_at": "zone-boundary point k = (0, 0, 0.5)", "valence_spin_splitting_meV": 0, "valence_spin_splitting_coefficient_α_eV_Å": 0, "conduction_spin_splitting_meV": 0, "conduction_spin_splitting_coefficient_α_eV_Å": 0}, "structure": {"cell": {"a": 7.86, "b": 3.864, "c": 8.672, "beta": 102.26}, "sites": [["Y", "2e", 0.185, 0.25, 0.2451], ["Cu", "2e", 0.0768, 0.25, 0.5764], ["Mg", "2e", 0.6618, 0.25, 0.1612], ["Se", "2e", 0.0919, 0.25, 0.8615], ["Se", "2e", 0.5824, 0.25, 0.8463], ["Se", "2e", 0.7506, 0.25, 0.4873]], "relaxed_in": "r²SCAN", "starting_structure": "a calculated one from the Alexandria database"}, "ground_state": {"method": "r²SCAN", "program": "dft", "energy_above_hull_meV_per_atom": 24, "magnetic_order": "none"}, "notes_on_the_results": {"notes": ["Without the coupling, neither edge is a threefold level that lies clear of the other bands, so no split-off energy is given."]}, "run_times": {"this_property": ["r²SCAN+SOC single point with band energies (12 atoms, 36 k-points, with a search for the band edges over many further k-points): 16 s on 16 vCPUs (AMD EPYC)."]}}